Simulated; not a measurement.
{"step": "CH3CH* → CH2CH* + H*", "face": "CoSi₂(111)", "about": "Part of a network of reactions for the thermal atomic layer deposition of CoSi2 on itself. The slab was cut from the crystal at rev-vdW-DF2's lattice (a = 5.349 Å), and is 10.7 Å thick, with its lowest 50% of atoms held and Si outermost. In rev-vdW-DF2 it had the lowest surface energy of 18 endings of 9 low-index faces that aren't polar, each in its smallest cell, at chemical potentials midway between those of the film's equilibria with its two neighbouring solids. In rev-vdW-DF2's tests of this slab with Cl, CO and an adatom, a finer k-mesh than the energies' moved an energy of adsorption by up to 0.02 eV (1.6%), a wider cell (where the site was the same) by 0.01 eV (1.2%), and more held layers by 0.09 eV (7.5%), where the percentages are of those energies' mean size.", "method": "Plane-wave PAW DFT in our DFT code. rev-vdW-DF2 made the structures and vibrations, from starts that learned potentials proposed, and r²SCAN+rVV10, optB88-vdW and RPBE are single points on those structures. optB88-vdW is close kin to rev-vdW-DF2, so their agreement shows little, and RPBE has no dispersion, so it binds large fragments too weakly. A star marks what is adsorbed. Each fragment is alone in its cell on a clean face, where a film that grows is crowded and rough. Energies are electronic, with no zero-point energy unless they say so. The slab is Co36Si72, with its lowest 54 atoms held, in a cell of 1.12 nm² by 27.5 Å, with a dipole correction. Its k-mesh is 2×2 shifted for structures and 3×3 shifted for energies, which are extrapolated from a Gaussian smearing of 0.2 eV. Each energy had a search for lower electronic states. rev-vdW-DF2's also tested for a magnet, and the other methods have spin only where it found one. Wavenumbers are with the slab held still, so by the reduced mass the stretch of a bond to one of its atoms is too low, by up to about half where that atom is much the lighter. Reactants and products are each at their lowest found, and apart, from runs that aren't among those timed here. Atoms count as bonded within 1.22 times the sum of their covalent radii plus 0.1 Å, and hollows of different stacking aren't told apart.", "search": "The learned potential PET-MAD began 18 scans and 40 guesses with the bonds half made, and refined the lowest, which it also tried at 24 other places. Another learned potential climbed from 32 copies of the lowest tops. DFT tried 3 of the lowest paths, and a lower one may exist. Moves between sites and conformers are taken to be faster than the step. One calculator jumped between all these structures, which is the likely cause of any warning on its trajectory's energy.", "known_errors": ["Against 15 barriers of small molecules on Ru, Rh, Ir and NiAl, derived from measurements (three are those of functionals that match molecular beams, one of them RPBE), the mean absolute error was 0.41 eV (46% of the mean size) in rev-vdW-DF2, 0.50 (55%) in r²SCAN+rVV10, 0.35 (39%) in optB88-vdW and 0.16 (18%) in RPBE. On average rev-vdW-DF2 put the 7 from the gas 0.56 eV (77%) too low, the 5 splittings on the surface 0.29 eV (31%) too low and the 3 recombinations 0.28 eV (22%) too high. In rev-vdW-DF2, 29 differences between them of over 0.2 eV (0.87 on average) were 58% off, and 86% had the right sign. So rev-vdW-DF2 missed our pass mark (0.2 eV and 25%, with differences under 50% off and 85% right in sign). RPBE met it. Trends between faces are barely tested. No measured case had a halogen, a precursor or a large ligand, or was on Mo or a silicide.", "A random 162 steps were searched again on PET-MAD alone, about three times as hard and from another seed. In rev-vdW-DF2 its top was over 0.1 eV lower (about 14% of a typical barrier) in 24, and that much higher in 11. Only 10 of the lower ones were converged saddles that lead to the products, and those were at most 0.5 eV lower.", "As a test of the program alone, VASP made r²SCAN+rVV10 single points on the same structures for 1099 steps of smaller fragments without spin. Its barriers differed from our DFT code's by a mean 0.004 eV (0.6% of their mean size), and by at most 0.03."], "outcome": "The top is a saddle that was converged on DFT's forces, with a negative curvature along its mode. DFT relaxations from its two sides gave the structures before and after it. Those could stop at 0.05 eV/Å, so either may be a shelf and no true minimum.", "top_above_the_reactants_eV": {"rev-vdW-DF2": 1.08, "r²SCAN+rVV10": 1.01, "optB88-vdW": 1.16, "RPBE": 1.18, "range": "0.17 eV, 15% of their mean size (0.15 eV without RPBE)"}, "reaction_energy_eV": {"rev-vdW-DF2": 0.0, "r²SCAN+rVV10": -0.18, "optB88-vdW": 0.1, "RPBE": 0.13, "range": "0.31 eV, 302% of their mean size (0.28 eV without RPBE)", "signs": "differ"}, "rates": {"about": "By transition-state theory, at kT/h over the highest in free energy of the top and the two sides, with no tunnelling, diffusion or count of equivalent paths. Where two fragments meet, a constant is per site, and is to be multiplied by both coverages. The adsorbate's atoms vibrate harmonically on a rigid slab, with imaginary modes and those under 50 cm⁻¹ raised to that, which understates the entropy of what is loosely bound.", "°C": [200, 300, 400], "forward": {"rev-vdW-DF2_zero_point_change_to_the_top_eV": -0.13, "rev-vdW-DF2_prefactor_over_the_top_at_300_°C_per_s": "2.7e+12", "log10_rate_constant_per_s": {"rev-vdW-DF2": [2.2, 4.0, 5.3], "r²SCAN+rVV10": [3.0, 4.7, 5.9], "optB88-vdW": [1.4, 3.4, 4.8], "RPBE": [1.1, 3.1, 4.5], "range": [1.9, 1.6, 1.4], "range_without_RPBE": [1.6, 1.3, 1.1]}}, "backward": {"rev-vdW-DF2_zero_point_change_to_the_top_eV": -0.01, "rev-vdW-DF2_prefactor_over_the_top_at_300_°C_per_s": "1.0e+13", "log10_rate_constant_per_s": {"rev-vdW-DF2": [1.6, 3.6, 5.0], "r²SCAN+rVV10": [0.4, 2.7, 4.2], "optB88-vdW": [1.9, 3.9, 5.3], "RPBE": [1.9, 3.9, 5.3], "range": [1.5, 1.2, 1.1], "range_without_RPBE": [1.5, 1.2, 1.1]}}}, "in_rev-vdW-DF2": {"apart": {"CH3CH*": "C to 1 Co and 1 Si", "CH2CH*": "C to 1 Co and 1 Si (×2)", "H*": "H to 1 Co and 1 Si"}, "along_the_path": {"before": {"eV_against_the_top_on_the_structures_mesh": -1.09, "parting_C3–H6_Å": 1.1, "bonded": "C to 1 Co and 1 Si"}, "top": {"eV_against_the_top_on_the_structures_mesh": 0.0, "parting_C3–H6_Å": 1.57, "bonded": "C to 1 Co and 1 Si; C to 1 Co; H to 1 Co and 1 Si"}, "after": {"eV_against_the_top_on_the_structures_mesh": -0.36, "parting_C3–H6_Å": 2.35, "bonded": "C to 1 Co and 1 Si; C to 1 Co; H to 1 Co and 1 Si"}}, "at_the_top": {"bonds_to_the_slab_Å": {"C1–Si(s)": [1.83], "C1–Co(s)": [2.1], "C3–Co(s)": [2.24], "H6–Co(s)": [1.59], "H6–Si(s)": [1.82]}, "own_bonds_Å": {"C1–H2": 1.1, "C1–C3": 1.41, "C3–H4": 1.1, "C3–H5": 1.1}, "bader_charge_e": -0.9, "bader_charges_e": {"C1": -0.81, "H2": 0.05, "C3": -0.08, "H4": 0.06, "H5": 0.06, "H6": -0.19}, "work_function_eV": {"clean": 5.15, "with_it": 4.59}, "d_band_centre_of_the_bonded_atoms_when_clean_eV": -1.26, "largest_move_of_a_slab_atom_Å": 0.53, "wavenumbers_cm-1": "509i 143 233 296 412 572 600 814 926 997 1102 1201 1291 1444 1557 2980 3016 3062", "structure_Å": "C1 0.00 0.00 1.44; H2 -0.47 0.94 1.76; C3 1.24 -0.36 2.00; H4 1.54 -1.42 2.00; H5 1.66 0.24 2.81; H6 2.38 0.13 1.05; Co(s) 1.34 0.25 -0.15; Si(s) -0.78 -0.94 0.06; Si(s) 3.38 -0.92 -0.06"}}, "run_times": ["a search for a fragment's poses with the learned potential PET-MAD (114 atoms): 374 s on 16 vCPUs (AMD EPYC).", "a search for a step's saddles with the learned potential PET-MAD (114 atoms): 1,158 s on 16 vCPUs (AMD EPYC).", "rev-vdW-DF2 search for a saddle and its ends in our DFT code, with the learned potential PET-MAD choosing the steps, 2 runs (114 atoms): 448 to 812 s each on 16 vCPUs (AMD EPYC).", "rev-vdW-DF2 relaxation of a slab in our DFT code (108 atoms): 32 s on 16 vCPUs (AMD EPYC).", "rev-vdW-DF2 single point on a slab in our DFT code, with a search for lower electronic states, 3 runs (108 to 114 atoms): 19 to 364 s each on 16 vCPUs (AMD EPYC).", "r²SCAN+rVV10 single point on a slab in our DFT code, with a search for lower electronic states, 2 runs (108 to 114 atoms): 115 to 241 s each on 16 vCPUs (AMD EPYC).", "optB88-vdW single point on a slab in our DFT code, with a search for lower electronic states, 2 runs (108 to 114 atoms): 45 to 77 s each on 16 vCPUs (AMD EPYC).", "RPBE single point on a slab in our DFT code, with a search for lower electronic states, 2 runs (108 to 114 atoms): 34 to 50 s each on 16 vCPUs (AMD EPYC).", "searches for saddles and their ends with a learned potential, and not DFT (114 atoms): 12 s on one shared H100.", "rev-vdW-DF2 force constants of an adsorbate by finite differences in our DFT code (114 atoms): 679 s on 16 vCPUs (AMD EPYC)."]}